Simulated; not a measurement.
{"formula": "Sr3Fe2(SeO3)6", "space_group": "R-3c", "property": "infrared spectrum", "method": {"name": "r²SCAN+U (U = 2.5 eV on Fe), from the harmonic vibrations at Γ and the Born charges, with those charges from Berry phases, and with the electronic permittivity in HSE06", "program": "dft", "known_error": "In our tests of r²SCAN on 200 measured infrared and Raman lines of 41 crystals, half of the frequencies were within 1.6% and nine in ten within 7%, soft ones worst, but no intensity was compared with a measurement; none of those tests was on a magnet."}, "notes": ["In our tests HSE06's electronic permittivity was 5% below the measured one in MnO, and 7 to 25% below PBEsol+U's in four oxides.", "By symmetry, the optical modes are 13A1g + 28Eg, seen in Raman spectra alone; 15A2u + 29Eu, seen in infrared spectra alone; and 14A1u + 15A2g, seen in neither.", "Only a few kinds of bond are examined in naming a mode's motion, so it may also stretch others.", "The lines are at their harmonic, transverse frequencies. Stability away from Γ wasn't calculated. Intensities are areas, averaged over directions and for a mole of the formula as it's written. A relative one has the largest as 100, and is null where symmetry forbids the line. Brackets give the direction of the field that is absorbed. Only the main shares of the kinetic energy are given.", "The remaining notes are on the crystal's structure and ground state.", "In our tests on oxides, the gap in r²SCAN with a U missed measured ones by 0.5 eV on average, and was about as often too wide as too narrow.", "r²SCAN+U can choose the wrong magnetic order, or give one to a crystal that really has none."], "caution": "Some of these results are doubtful; see the notes after them.", "values": {"infrared_active_lines": 44, "strongest_line_cm-1": 655, "its_intensity_km_per_mol": 3030, "total_intensity_km_per_mol": 18204, "highest_polar_longitudinal_frequency_cm-1": 868, "lines": [{"frequency_cm-1": 55, "symmetry": "Eg", "relative_intensity": null, "raman_active": true, "kinetic_energy": "Se 38%, O 28%, Sr 28%", "motion": "shifts SeO₃ groups"}, {"frequency_cm-1": 63, "symmetry": "A2g", "relative_intensity": null, "raman_active": false, "kinetic_energy": "Se 50%, O 27%", "motion": "shifts SeO₃ groups"}, {"frequency_cm-1": 67, "symmetry": "Eu (⊥ c)", "relative_intensity": 0, "raman_active": false, "kinetic_energy": "Se 47%, O 24%, Sr 20%", "motion": "shifts SeO₃ groups"}, {"frequency_cm-1": 74, "symmetry": "Eg", "relative_intensity": null, "raman_active": true, "kinetic_energy": "Sr 48%, Se 32%, O 20%"}, {"frequency_cm-1": 79, "symmetry": "A2g", "relative_intensity": null, "raman_active": false, "kinetic_energy": "Se 42%, Sr 33%, O 20%"}, {"frequency_cm-1": 82, "symmetry": "Eu (⊥ c)", "relative_intensity": 0, "raman_active": false, "kinetic_energy": "Se 42%, Sr 34%, O 22%", "motion": "shifts SeO₃ groups"}, {"frequency_cm-1": 88, "symmetry": "Eg", "relative_intensity": null, "raman_active": true, "kinetic_energy": "Sr 51%, Se 29%, O 18%"}, {"frequency_cm-1": 88, "symmetry": "A2u (∥ c)", "relative_intensity": 0, "raman_active": false, "kinetic_energy": "Se 48%, O 19%, Fe 17%"}, {"frequency_cm-1": 96, "symmetry": "Eu (⊥ c)", "relative_intensity": 0, "raman_active": false, "kinetic_energy": "Se 42%, Sr 33%, O 25%"}, {"frequency_cm-1": 102, "symmetry": "A1g", "relative_intensity": null, "raman_active": true, "kinetic_energy": "Se 52%, Sr 26%, O 22%", "motion": "shifts SeO₃ groups"}, {"frequency_cm-1": 104, "symmetry": "Eg", "relative_intensity": null, "raman_active": true, "kinetic_energy": "Se 51%, O 31%, Sr 17%", "motion": "shifts SeO₃ groups"}, {"frequency_cm-1": 104, "symmetry": "Eu (⊥ c)", "relative_intensity": 0, "raman_active": false, "kinetic_energy": "Se 43%, Sr 31%, O 18%"}, {"frequency_cm-1": 108, "symmetry": "A2u (∥ c)", "relative_intensity": 0, "raman_active": false, "kinetic_energy": "Sr 69%, Se 25%"}, {"frequency_cm-1": 109, "symmetry": "A1u", "relative_intensity": null, "raman_active": false, "kinetic_energy": "Se 48%, Sr 33%, O 18%", "motion": "shifts SeO₃ groups"}, {"frequency_cm-1": 112, "symmetry": "A2g", "relative_intensity": null, "raman_active": false, "kinetic_energy": "Sr 81%, Se 16%"}, {"frequency_cm-1": 114, "symmetry": "Eu (⊥ c)", "relative_intensity": 0, "raman_active": false, "kinetic_energy": "Se 49%, O 29%", "motion": "shifts SeO₃ groups"}, {"frequency_cm-1": 117, "symmetry": "Eg", "relative_intensity": null, "raman_active": true, "kinetic_energy": "Se 56%, O 34%", "motion": "shifts SeO₃ groups"}, {"frequency_cm-1": 125, "symmetry": "Eg", "relative_intensity": null, "raman_active": true, "kinetic_energy": "Se 54%, O 23%", "motion": "shifts SeO₃ groups"}, {"frequency_cm-1": 128, "symmetry": "Eu (⊥ c)", "relative_intensity": 1, "raman_active": false, "kinetic_energy": "Sr 36%, Se 35%, O 25%", "motion": "shifts SeO₃ groups"}, {"frequency_cm-1": 130, "symmetry": "A1u", "relative_intensity": null, "raman_active": false, "kinetic_energy": "O 44%, Se 39%, Fe 17%", "motion": "shifts SeO₃ groups"}, {"frequency_cm-1": 135, "symmetry": "A1u", "relative_intensity": null, "raman_active": false, "kinetic_energy": "Se 64%, O 21%", "motion": "shifts SeO₃ groups"}, {"frequency_cm-1": 138, "symmetry": "Eg", "relative_intensity": null, "raman_active": true, "kinetic_energy": "O 38%, Sr 30%, Se 29%"}, {"frequency_cm-1": 138, "symmetry": "Eu (⊥ c)", "relative_intensity": 2, "raman_active": false, "kinetic_energy": "Se 51%, O 26%, Sr 17%", "motion": "shifts SeO₃ groups"}, {"frequency_cm-1": 140, "symmetry": "A2u (∥ c)", "relative_intensity": 3, "raman_active": false, "kinetic_energy": "Se 46%, O 28%, Sr 20%", "motion": "shifts SeO₃ groups"}, {"frequency_cm-1": 146, "symmetry": "A1g", "relative_intensity": null, "raman_active": true, "kinetic_energy": "Se 54%, O 45%", "motion": "shifts SeO₃ groups"}, {"frequency_cm-1": 147, "symmetry": "A1g", "relative_intensity": null, "raman_active": true, "kinetic_energy": "Sr 47%, Se 31%, O 22%"}, {"frequency_cm-1": 148, "symmetry": "Eg", "relative_intensity": null, "raman_active": true, "kinetic_energy": "Se 56%, O 36%", "motion": "shifts SeO₃ groups"}, {"frequency_cm-1": 152, "symmetry": "A2g", "relative_intensity": null, "raman_active": false, "kinetic_energy": "Se 32%, O 31%, Sr 28%"}, {"frequency_cm-1": 153, "symmetry": "A1u", "relative_intensity": null, "raman_active": false, "kinetic_energy": "O 56%, Fe 29%"}, {"frequency_cm-1": 153, "symmetry": "A2u (∥ c)", "relative_intensity": 2, "raman_active": false, "kinetic_energy": "O 42%, Fe 30%, Se 16%"}, {"frequency_cm-1": 157, "symmetry": "Eu (⊥ c)", "relative_intensity": 17, "raman_active": false, "kinetic_energy": "Sr 44%, O 25%, Se 24%"}, {"frequency_cm-1": 158, "symmetry": "A2u (∥ c)", "relative_intensity": 4, "raman_active": false, "kinetic_energy": "Sr 42%, O 32%, Se 16%"}, {"frequency_cm-1": 160, "symmetry": "Eg", "relative_intensity": null, "raman_active": true, "kinetic_energy": "Sr 42%, O 31%, Se 23%"}, {"frequency_cm-1": 163, "symmetry": "A1u", "relative_intensity": null, "raman_active": false, "kinetic_energy": "Sr 46%, Se 32%, O 20%"}, {"frequency_cm-1": 168, "symmetry": "Eu (⊥ c)", "relative_intensity": 3, "raman_active": false, "kinetic_energy": "O 84%", "motion": "turns SeO₃ groups"}, {"frequency_cm-1": 172, "symmetry": "A1g", "relative_intensity": null, "raman_active": true, "kinetic_energy": "Se 57%, O 22%, Sr 22%", "motion": "shifts SeO₃ groups"}, {"frequency_cm-1": 173, "symmetry": "A2g", "relative_intensity": null, "raman_active": false, "kinetic_energy": "Se 45%, Sr 30%, O 23%", "motion": "shifts SeO₃ groups"}, {"frequency_cm-1": 175, "symmetry": "Eg", "relative_intensity": null, "raman_active": true, "kinetic_energy": "O 67%, Sr 18%", "motion": "turns SeO₃ groups"}, {"frequency_cm-1": 189, "symmetry": "Eu (⊥ c)", "relative_intensity": 6, "raman_active": false, "kinetic_energy": "O 70%, Sr 16%", "motion": "turns SeO₃ groups"}, {"frequency_cm-1": 189, "symmetry": "A2u (∥ c)", "relative_intensity": 0, "raman_active": false, "kinetic_energy": "O 69%", "motion": "turns SeO₃ groups"}, {"frequency_cm-1": 193, "symmetry": "Eg", "relative_intensity": null, "raman_active": true, "kinetic_energy": "O 69%", "motion": "turns SeO₃ groups"}, {"frequency_cm-1": 195, "symmetry": "A2g", "relative_intensity": null, "raman_active": false, "kinetic_energy": "O 74%", "motion": "turns SeO₃ groups"}, {"frequency_cm-1": 195, "symmetry": "Eu (⊥ c)", "relative_intensity": 0, "raman_active": false, "kinetic_energy": "O 74%", "motion": "turns SeO₃ groups"}, {"frequency_cm-1": 208, "symmetry": "Eu (⊥ c)", "relative_intensity": 0, "raman_active": false, "kinetic_energy": "O 78%", "motion": "turns SeO₃ groups"}, {"frequency_cm-1": 209, "symmetry": "A1g", "relative_intensity": null, "raman_active": true, "kinetic_energy": "O 80%, Se 17%", "motion": "turns SeO₃ groups"}, {"frequency_cm-1": 214, "symmetry": "A1u", "relative_intensity": null, "raman_active": false, "kinetic_energy": "O 69%, Se 25%", "motion": "turns SeO₃ groups"}, {"frequency_cm-1": 214, "symmetry": "Eg", "relative_intensity": null, "raman_active": true, "kinetic_energy": "O 78%, Se 17%", "motion": "turns SeO₃ groups"}, {"frequency_cm-1": 217, "symmetry": "Eg", "relative_intensity": null, "raman_active": true, "kinetic_energy": "O 76%", "motion": "turns SeO₃ groups"}, {"frequency_cm-1": 218, "symmetry": "A2g", "relative_intensity": null, "raman_active": false, "kinetic_energy": "O 87%", "motion": "turns SeO₃ groups"}, {"frequency_cm-1": 235, "symmetry": "Eu (⊥ c)", "relative_intensity": 4, "raman_active": false, "kinetic_energy": "Fe 46%, O 40%"}, {"frequency_cm-1": 237, "symmetry": "A2u (∥ c)", "relative_intensity": 3, "raman_active": false, "kinetic_energy": "O 83%", "motion": "turns SeO₃ groups"}, {"frequency_cm-1": 239, "symmetry": "A1g", "relative_intensity": null, "raman_active": true, "kinetic_energy": "O 82%, Se 16%", "motion": "turns SeO₃ groups"}, {"frequency_cm-1": 253, "symmetry": "Eg", "relative_intensity": null, "raman_active": true, "kinetic_energy": "O 44%, Fe 43%"}, {"frequency_cm-1": 253, "symmetry": "A1u", "relative_intensity": null, "raman_active": false, "kinetic_energy": "O 92%", "motion": "turns SeO₃ groups"}, {"frequency_cm-1": 255, "symmetry": "Eu (⊥ c)", "relative_intensity": 12, "raman_active": false, "kinetic_energy": "O 45%, Fe 43%"}, {"frequency_cm-1": 268, "symmetry": "A2u (∥ c)", "relative_intensity": 22, "raman_active": false, "kinetic_energy": "Fe 49%, O 39%"}, {"frequency_cm-1": 269, "symmetry": "Eu (⊥ c)", "relative_intensity": 18, "raman_active": false, "kinetic_energy": "Fe 52%, O 38%"}, {"frequency_cm-1": 272, "symmetry": "Eg", "relative_intensity": null, "raman_active": true, "kinetic_energy": "O 92%", "motion": "turns SeO₃ groups"}, {"frequency_cm-1": 277, "symmetry": "Eg", "relative_intensity": null, "raman_active": true, "kinetic_energy": "O 92%", "motion": "turns SeO₃ groups"}, {"frequency_cm-1": 291, "symmetry": "Eu (⊥ c)", "relative_intensity": 47, "raman_active": false, "kinetic_energy": "O 69%, Fe 25%"}, {"frequency_cm-1": 293, "symmetry": "Eu (⊥ c)", "relative_intensity": 0, "raman_active": false, "kinetic_energy": "O 72%, Fe 24%"}, {"frequency_cm-1": 294, "symmetry": "A2g", "relative_intensity": null, "raman_active": false, "kinetic_energy": "Fe 38%, O 33%, Se 23%"}, {"frequency_cm-1": 298, "symmetry": "A1g", "relative_intensity": null, "raman_active": true, "kinetic_energy": "O 95%", "motion": "turns SeO₃ groups"}, {"frequency_cm-1": 308, "symmetry": "A1u", "relative_intensity": null, "raman_active": false, "kinetic_energy": "O 58%, Fe 37%"}, {"frequency_cm-1": 311, "symmetry": "A2g", "relative_intensity": null, "raman_active": false, "kinetic_energy": "O 87%", "motion": "turns SeO₃ groups"}, {"frequency_cm-1": 318, "symmetry": "A2u (∥ c)", "relative_intensity": 0, "raman_active": false, "kinetic_energy": "O 57%, Fe 39%"}, {"frequency_cm-1": 334, "symmetry": "A2u (∥ c)", "relative_intensity": 19, "raman_active": false, "kinetic_energy": "O 81%, Se 17%", "motion": "bends SeO₃ groups"}, {"frequency_cm-1": 344, "symmetry": "Eg", "relative_intensity": null, "raman_active": true, "kinetic_energy": "O 78%, Se 20%", "motion": "bends SeO₃ groups"}, {"frequency_cm-1": 345, "symmetry": "Eu (⊥ c)", "relative_intensity": 0, "raman_active": false, "kinetic_energy": "O 76%, Se 20%", "motion": "bends SeO₃ groups"}, {"frequency_cm-1": 365, "symmetry": "A2g", "relative_intensity": null, "raman_active": false, "kinetic_energy": "O 87%", "motion": "bends SeO₃ groups"}, {"frequency_cm-1": 396, "symmetry": "A1u", "relative_intensity": null, "raman_active": false, "kinetic_energy": "O 94%", "motion": "bends SeO₃ groups"}, {"frequency_cm-1": 398, "symmetry": "Eu (⊥ c)", "relative_intensity": 8, "raman_active": false, "kinetic_energy": "O 87%", "motion": "bends SeO₃ groups"}, {"frequency_cm-1": 399, "symmetry": "Eg", "relative_intensity": null, "raman_active": true, "kinetic_energy": "O 88%", "motion": "bends SeO₃ groups"}, {"frequency_cm-1": 399, "symmetry": "A1g", "relative_intensity": null, "raman_active": true, "kinetic_energy": "O 93%", "motion": "bends SeO₃ groups"}, {"frequency_cm-1": 406, "symmetry": "Eu (⊥ c)", "relative_intensity": 12, "raman_active": false, "kinetic_energy": "O 94%", "motion": "bends SeO₃ groups"}, {"frequency_cm-1": 407, "symmetry": "Eg", "relative_intensity": null, "raman_active": true, "kinetic_energy": "O 93%", "motion": "bends SeO₃ groups"}, {"frequency_cm-1": 428, "symmetry": "Eg", "relative_intensity": null, "raman_active": true, "kinetic_energy": "O 84%", "motion": "bends SeO₃ groups"}, {"frequency_cm-1": 429, "symmetry": "Eu (⊥ c)", "relative_intensity": 30, "raman_active": false, "kinetic_energy": "O 84%", "motion": "bends SeO₃ groups"}, {"frequency_cm-1": 446, "symmetry": "A2u (∥ c)", "relative_intensity": 5, "raman_active": false, "kinetic_energy": "O 91%", "motion": "bends SeO₃ groups"}, {"frequency_cm-1": 449, "symmetry": "A2g", "relative_intensity": null, "raman_active": false, "kinetic_energy": "O 87%", "motion": "bends SeO₃ groups"}, {"frequency_cm-1": 454, "symmetry": "A1g", "relative_intensity": null, "raman_active": true, "kinetic_energy": "O 93%", "motion": "bends SeO₃ groups"}, {"frequency_cm-1": 456, "symmetry": "A1u", "relative_intensity": null, "raman_active": false, "kinetic_energy": "O 93%", "motion": "bends SeO₃ groups"}, {"frequency_cm-1": 481, "symmetry": "Eg", "relative_intensity": null, "raman_active": true, "kinetic_energy": "O 84%, Se 16%", "motion": "bends SeO₃ groups"}, {"frequency_cm-1": 494, "symmetry": "Eu (⊥ c)", "relative_intensity": 2, "raman_active": false, "kinetic_energy": "O 79%, Se 16%", "motion": "bends SeO₃ groups"}, {"frequency_cm-1": 496, "symmetry": "A2u (∥ c)", "relative_intensity": 25, "raman_active": false, "kinetic_energy": "O 75%, Se 16%", "motion": "bends SeO₃ groups"}, {"frequency_cm-1": 498, "symmetry": "Eg", "relative_intensity": null, "raman_active": true, "kinetic_energy": "O 86%", "motion": "bends SeO₃ groups"}, {"frequency_cm-1": 505, "symmetry": "A2g", "relative_intensity": null, "raman_active": false, "kinetic_energy": "O 82%, Se 16%", "motion": "bends SeO₃ groups"}, {"frequency_cm-1": 510, "symmetry": "Eu (⊥ c)", "relative_intensity": 14, "raman_active": false, "kinetic_energy": "O 81%", "motion": "bends SeO₃ groups"}, {"frequency_cm-1": 511, "symmetry": "A1g", "relative_intensity": null, "raman_active": true, "kinetic_energy": "O 85%, Se 15%", "motion": "bends SeO₃ groups"}, {"frequency_cm-1": 527, "symmetry": "A1u", "relative_intensity": null, "raman_active": false, "kinetic_energy": "O 75%", "motion": "bends SeO₃ groups"}, {"frequency_cm-1": 637, "symmetry": "Eg", "relative_intensity": null, "raman_active": true, "kinetic_energy": "O 84%, Se 16%", "motion": "stretches Se–O antisymmetrically"}, {"frequency_cm-1": 638, "symmetry": "Eu (⊥ c)", "relative_intensity": 97, "raman_active": false, "kinetic_energy": "O 83%, Se 17%", "motion": "stretches Se–O antisymmetrically"}, {"frequency_cm-1": 644, "symmetry": "A2u (∥ c)", "relative_intensity": 45, "raman_active": false, "kinetic_energy": "O 80%, Se 19%", "motion": "stretches Se–O antisymmetrically"}, {"frequency_cm-1": 655, "symmetry": "Eu (⊥ c)", "relative_intensity": 100, "raman_active": false, "kinetic_energy": "O 85%", "motion": "stretches Se–O antisymmetrically"}, {"frequency_cm-1": 655, "symmetry": "Eg", "relative_intensity": null, "raman_active": true, "kinetic_energy": "O 86%", "motion": "stretches Se–O antisymmetrically"}, {"frequency_cm-1": 685, "symmetry": "A2g", "relative_intensity": null, "raman_active": false, "kinetic_energy": "O 82%, Se 18%", "motion": "stretches Se–O antisymmetrically"}, {"frequency_cm-1": 709, "symmetry": "Eu (⊥ c)", "relative_intensity": 6, "raman_active": false, "kinetic_energy": "O 85%", "motion": "stretches Se–O"}, {"frequency_cm-1": 724, "symmetry": "Eu (⊥ c)", "relative_intensity": 51, "raman_active": false, "kinetic_energy": "O 86%", "motion": "stretches Se–O"}, {"frequency_cm-1": 726, "symmetry": "Eg", "relative_intensity": null, "raman_active": true, "kinetic_energy": "O 84%, Se 16%", "motion": "stretches Se–O"}, {"frequency_cm-1": 731, "symmetry": "A2u (∥ c)", "relative_intensity": 3, "raman_active": false, "kinetic_energy": "O 87%", "motion": "stretches Se–O"}, {"frequency_cm-1": 732, "symmetry": "A1u", "relative_intensity": null, "raman_active": false, "kinetic_energy": "O 88%", "motion": "stretches Se–O antisymmetrically"}, {"frequency_cm-1": 741, "symmetry": "Eg", "relative_intensity": null, "raman_active": true, "kinetic_energy": "O 84%, Se 16%", "motion": "stretches Se–O"}, {"frequency_cm-1": 754, "symmetry": "A1g", "relative_intensity": null, "raman_active": true, "kinetic_energy": "O 86%", "motion": "stretches Se–O antisymmetrically"}, {"frequency_cm-1": 757, "symmetry": "A1u", "relative_intensity": null, "raman_active": false, "kinetic_energy": "O 86%", "motion": "stretches Se–O antisymmetrically"}, {"frequency_cm-1": 797, "symmetry": "A1g", "relative_intensity": null, "raman_active": true, "kinetic_energy": "O 88%", "motion": "stretches Se–O antisymmetrically"}, {"frequency_cm-1": 802, "symmetry": "A2g", "relative_intensity": null, "raman_active": false, "kinetic_energy": "O 89%", "motion": "stretches Se–O"}, {"frequency_cm-1": 840, "symmetry": "Eg", "relative_intensity": null, "raman_active": true, "kinetic_energy": "O 87%", "motion": "stretches Se–O"}, {"frequency_cm-1": 841, "symmetry": "Eu (⊥ c)", "relative_intensity": 6, "raman_active": false, "kinetic_energy": "O 86%", "motion": "stretches Se–O"}, {"frequency_cm-1": 846, "symmetry": "Eg", "relative_intensity": null, "raman_active": true, "kinetic_energy": "O 87%", "motion": "stretches Se–O"}, {"frequency_cm-1": 849, "symmetry": "Eu (⊥ c)", "relative_intensity": 13, "raman_active": false, "kinetic_energy": "O 86%", "motion": "stretches Se–O"}, {"frequency_cm-1": 852, "symmetry": "A2u (∥ c)", "relative_intensity": 16, "raman_active": false, "kinetic_energy": "O 86%", "motion": "stretches Se–O"}, {"frequency_cm-1": 858, "symmetry": "A1g", "relative_intensity": null, "raman_active": true, "kinetic_energy": "O 86%", "motion": "stretches Se–O"}, {"frequency_cm-1": 861, "symmetry": "A2g", "relative_intensity": null, "raman_active": false, "kinetic_energy": "O 86%", "motion": "stretches Se–O"}, {"frequency_cm-1": 863, "symmetry": "A1u", "relative_intensity": null, "raman_active": false, "kinetic_energy": "O 85%", "motion": "stretches Se–O"}]}, "structure": {"cell": {"a": 8.823, "c": 39.382}, "sites": [["Sr", "18e", 0.4124, 0, 0.25], ["Fe", "6a", 0, 0, 0.25], ["Fe", "6b", 0, 0, 0], ["Se", "36f", 0.0019, 0.2859, 0.8043], ["O", "36f", 0.0386, 0.1973, 0.0313], ["O", "36f", 0.0619, 0.2379, 0.3882], ["O", "36f", 0.0968, 0.2141, 0.2194]], "relaxed_in": "r²SCAN+U (U = 2.5 eV on Fe)", "starting_structure": "a calculated one from the Materials Project"}, "ground_state": {"method": "r²SCAN+U", "program": "dft", "energy_above_hull_meV_per_atom": 0, "magnetic_order": "ferrimagnetic"}, "notes_on_the_results": {"notes": ["The second strongest line, at 638 cm⁻¹, is 97% as strong as the strongest, so a small error could make them change places.", "The Born charges, as means over directions and each element's atoms, are 2.58 for Sr, 4.13 for Fe, 2.70 for Se and −1.79 for O. A line's dipole needn't follow from the mean Born charges, since their principal values run from 2.08 to 3.19 for Sr, from 1.58 to 3.78 for Se and from −3.47 to −0.89 for O.", "The remaining notes are on the crystal's structure and ground state.", "Its opposed Fe moments are equal, as in an antiferromagnet, and it counts as ferrimagnetic only because no symmetry relates their sites."]}, "run_times": {"this_property": ["r²SCAN+U finite-difference Γ-point phonons with their ground state (58 atoms, 25 k-points, spin-polarised): 23 min on 16 vCPUs (AMD EPYC).", "r²SCAN+U single point with Berry-phase polarisation, 30 runs (58 atoms, 4×4×4 k-mesh, spin-polarised): 46 s to 3.5 min each on 16 vCPUs (AMD EPYC), summing to 85 min.", "HSE06 single point (58 atoms, 2×2×2 k-mesh, spin-polarised): 1.7 min on 16 vCPUs (AMD EPYC).", "HSE06 DFPT permittivity and Born charges with their ground state (58 atoms, 2×2×2 k-mesh, further k-points of its own for the field's response, spin-polarised): 14 min on 32 vCPUs (AMD EPYC).", "Together these used 37 vCPU-hours."]}}